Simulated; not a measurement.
{"formula": "La2Ni3CuSi4", "space_group": "P-4m2", "property": "orbital make-up of the electronic states", "method": {"name": "r²SCAN, with Löwdin's projections of the states", "program": "our DFT code", "known_error": "In our tests on 61 crystals, our DFT code and VASP agreed within 0.05 eV on a centre and 1 point on a share nine times in ten, but another choice of orbitals often changes a share by 10 to 60% of itself, and typically moves a centre by 0.1 eV, or by 0.3 for an early metal's d and 0.7 for a metal's p."}, "notes": ["Our DFT code projects the states on free atoms' orbitals, made orthogonal by Löwdin's method, and our own script averages over energy, so counts and shares are approximate.", "A shell's centre is the mean energy of the middle 80% of its filled states, over all its element's atoms, and its marks are the means around their 10% and 90% points. Its count includes its share of the bonds, so a formally empty shell has one too.", "Energies are from the Fermi level, and states are counted down to −12 eV, or −17 for La 5d and Si 3p. A shell may have gaps between its marks, so its centre is a mean and needn't be a level. Weight in a distant band can pull a mark far out, and the centre too.", "Densities of states are of both spins, and are converged to about 5%, except beside narrow peaks and in dips. Those at the Fermi level are averaged over about 0.1 eV, so beside a steep edge they take in its tail.", "The rest of the states lies in shells that aren't named, such as most elements' outer s, or in no orbital, as between the atoms. Most metals' empty p shells aren't projected on, so their neighbours' counts and shares take in part of that weight.", "The d shell of La is wide enough to take in part of the neighbours' states, so its weight in the filled states and at the Fermi level can be too high.", "The f shell of La is empty in the free atom, so its count is mixed in from other states, and its weight in the filled states and at the Fermi level depends much on the projection."], "values": {"filled_shells": {"La 5d": {"electrons_per_atom": 2.4, "centre_eV": -2.83, "lower_mark_eV": -8.0, "upper_mark_eV": -0.4}, "La 4f": {"electrons_per_atom": 0.2, "centre_eV": -1.96, "lower_mark_eV": -5.3, "upper_mark_eV": -0.3}, "Ni 3d": {"electrons_per_atom": 8.8, "centre_eV": -2.14, "lower_mark_eV": -3.5, "upper_mark_eV": -0.9}, "Cu 3d": {"electrons_per_atom": 9.6, "centre_eV": -3.57, "lower_mark_eV": -4.4, "upper_mark_eV": -2.3}, "Si 3p": {"electrons_per_atom": 3.0, "centre_eV": -3.15, "lower_mark_eV": -7.2, "upper_mark_eV": -0.6}}, "states_at_the_fermi_level_per_eV_per_atom": 0.45, "mean_states_per_eV_per_atom_in_ranges_from_the_fermi_level": {"−1.5 to 0 eV": 0.77, "−0.3 to 0 eV": 0.56, "0 to 0.3 eV": 0.42, "0 to 1.5 eV": 0.32}, "shares_at_the_fermi_level_percent": {"Si 3p": 29, "Ni 3d": 28, "La 5d": 26, "La 4f": 3, "Cu 3d": 3, "the rest": 10}, "states_at_the_fermi_level_per_eV_per_atom_of_its_element": {"La 5d": 0.59, "La 4f": 0.076, "Ni 3d": 0.43, "Cu 3d": 0.13, "Si 3p": 0.33}}, "structure": {"cell": {"a": 4.098, "c": 9.701}, "sites": [["La", "2g", 0, 0.5, 0.2519], ["Ni", "1a", 0, 0, 0], ["Ni", "2g", 0, 0.5, 0.6189], ["Cu", "1b", 0.5, 0.5, 0], ["Si", "1c", 0.5, 0.5, 0.5], ["Si", "1d", 0, 0, 0.5], ["Si", "2g", 0, 0.5, 0.8714]], "relaxed_in": "r²SCAN", "starting_structure": "a calculated one from the Alexandria database"}, "ground_state": {"method": "r²SCAN", "program": "our DFT code", "energy_above_hull_meV_per_atom": 7, "magnetic_order": "none"}, "notes_on_the_results": {"notes": ["Within 1.5 eV of the Fermi level the density of states, per eV and atom and averaged over about 0.1 eV, is highest (1.06) at −0.85 eV. Within 1.5 eV of the Fermi level it is lowest (0.17) at +1.35 eV."]}, "run_times": {"this_property": ["Our DFT code, r²SCAN single point with density of states (10 atoms, 324 k-points, 1,792-point k-mesh for the density of states): 29 s on 16 vCPUs (AMD EPYC)."]}}